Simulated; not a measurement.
{"formula": "Y4InN3", "space_group": "P6_3/mmc", "property": "orbital make-up of the electronic states", "method": {"name": "r²SCAN, with Löwdin's projections of the states", "program": "our DFT code", "known_error": "In our tests on 61 crystals, our DFT code and VASP agreed within 0.05 eV on a centre and 1 point on a share nine times in ten, but another choice of orbitals often changes a share by 10 to 60% of itself, and typically moves a centre by 0.1 eV, or by 0.3 for an early metal's d and 0.7 for a metal's p."}, "notes": ["Our DFT code projects the states on free atoms' orbitals, made orthogonal by Löwdin's method, and our own script averages over energy, so counts and shares are approximate.", "A shell's centre is the mean energy of the middle 80% of its filled states, over all its element's atoms, and its marks are the means around their 10% and 90% points. Its count includes its share of the bonds, so a formally empty shell has one too.", "What a shell has below the lowest energy that is counted, as in the 2s bands of N, O and F, is left out, so its count can be short.", "Energies are from the Fermi level, and states are counted down to −12 eV, or −17 for In 5s. A shell may have gaps between its marks, so its centre is a mean and needn't be a level. Weight in a distant band can pull a mark far out, and the centre too.", "Densities of states are of both spins, and are converged to about 5%, except beside narrow peaks and in dips. Those at the Fermi level are averaged over about 0.1 eV, so beside a steep edge they take in its tail.", "The rest of the states lies in shells that aren't named, such as most elements' outer s, or in no orbital, as between the atoms. Most metals' empty p shells aren't projected on, so their neighbours' counts and shares take in part of that weight.", "The d shell of Y is wide enough to take in part of the neighbours' states, so its weight in the filled states and at the Fermi level can be too high.", "These states are calculated without spin–orbit coupling, which would split In 5p."], "structure": {"cell": {"a": 3.494, "c": 27.04}, "sites": [["Y", "4e", 0, 0, 0.1524], ["Y", "4f", "1/3", "2/3", 0.0506], ["In", "2c", "1/3", "2/3", 0.25], ["N", "2a", 0, 0, 0], ["N", "4f", "1/3", "2/3", 0.6066]], "relaxed_in": "r²SCAN", "starting_structure": "a calculated one from the Open Quantum Materials Database"}, "values": {"filled_shells": {"Y 4d": {"electrons_per_atom": 1.6, "centre_eV": -3.0, "lower_mark_eV": -4.7, "upper_mark_eV": -0.5}, "In 5s": {"electrons_per_atom": 1.2, "centre_eV": -4.93, "lower_mark_eV": -7.1, "upper_mark_eV": -2.3}, "In 5p": {"electrons_per_atom": 2.2, "centre_eV": -1.66, "lower_mark_eV": -5.4, "upper_mark_eV": -0.5}, "N 2p": {"electrons_per_atom": 4.2, "centre_eV": -3.51, "lower_mark_eV": -4.6, "upper_mark_eV": -2.8}}, "states_at_the_fermi_level_per_eV_per_atom": 0.23, "mean_states_per_eV_per_atom_in_ranges_from_the_fermi_level": {"−1.5 to 0 eV": 0.29, "−0.3 to 0 eV": 0.21, "0 to 0.3 eV": 0.24, "0 to 1.5 eV": 0.3}, "shares_at_the_fermi_level_percent": {"Y 4d": 73, "In 5p": 17, "N 2p": 4, "In 5s": 2, "the rest": 3}, "states_at_the_fermi_level_per_eV_per_atom_of_its_element": {"Y 4d": 0.33, "In 5s": 0.044, "In 5p": 0.32, "N 2p": 0.025}}, "ground_state": {"method": "r²SCAN", "program": "our DFT code", "energy_above_hull_meV_per_atom": 31, "magnetic_order": "none"}, "notes_on_the_results": {"notes": ["Within 1.5 eV of the Fermi level the density of states, per eV and atom and averaged over about 0.1 eV, is highest (0.58) at −0.55 eV. It stays above half of that from −0.88 to −0.43 eV. Within 1.5 eV of the Fermi level it is lowest (0.19) at +0.45 eV."]}, "run_times": {"this_property": ["Our DFT code, r²SCAN single point with density of states (16 atoms, 432 k-points, 1,452-point k-mesh for the density of states): 20 s on 16 vCPUs (AMD EPYC)."]}}